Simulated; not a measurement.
{"formula": "Ti4NiCu", "space_group": "P4/mmm", "property": "magnetic moments under pressure", "method": {"name": "r²SCAN, from cells of slightly less and more volume with the shape and atoms relaxed, at 0 K", "program": "dft", "known_error": "In our tests of r²SCAN on three strongly magnetic metals, the net moment's fall with pressure was within 12% of the measured one in two of them, but three times too small in YFe₂, and in 29 crystals whose d ln m/d ln V was 1 or more, another meta-GGA found no magnetic order in half, and typically differed by a factor of two in the rest."}, "caution": "The crystal's structure or ground state is in some doubt; see the notes after the results.", "values": {"log_moment_slope_with_log_volume": 8.61, "hydrostatic_bulk_modulus_GPa": 140}, "structure": {"cell": {"a": 2.957, "c": 10.186}, "sites": [["Ti", "2g", 0, 0, 0.3337], ["Ti", "2h", 0.5, 0.5, 0.1519], ["Ni", "1a", 0, 0, 0], ["Cu", "1d", 0.5, 0.5, 0.5]], "relaxed_in": "r²SCAN", "starting_structure": "a calculated one from the Open Quantum Materials Database"}, "ground_state": {"method": "r²SCAN", "program": "dft", "energy_above_hull_meV_per_atom": 1, "magnetic_order": "antiferromagnetic", "kind_of_order_is_decided_in_this_method": false}, "notes_on_the_results": {"notes": ["With 2% less and more volume (steps of 0.02 in ln V), and the shape and atoms relaxed, in the same magnetic order, the pressure changes by +2.91 and −2.68 GPa, which is a bulk modulus of 140 GPa. Each 1% of volume changes a by 0.28% and c by 0.44%.", "The integral of the spin density's size, which is 0.11 μB per atom, changes by −16.46% when squeezed and by +17.96% when stretched, so d ln m/d ln V is 8.61.", "The remaining notes are on the crystal's structure and ground state.", "The magnetic order is undecided, since the lowest states are too close to rank with confidence. Only some starts reach its moments, and DFT often gives such a metal moments that the real one lacks, so this one's may not be real."]}, "run_times": {"this_property": ["r²SCAN relaxation in a fixed cell, 5 runs (12 atoms, 486 k-points, spin-polarised): from 17 s (1 step) to 38 s (4 steps) on 16 vCPUs (AMD EPYC), summing to 2.1 min."]}}